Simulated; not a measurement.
{"formula": "Pd2MnAl", "space_group": "Fm-3m", "property": "magnetic ground state among collinear orders", "method": {"name": "r²SCAN", "program": "dft", "known_error": "On metals of V to Ni other than oxides and halides in our tests, it told rightly whether a magnet has a net moment or is an antiferromagnet in 82 of 96, made strong magnets' net moments 14% too large on average, and gave moments to 13 of 22 that have no magnetic order."}, "notes": ["The moments are spins alone, and a site's is that within a sphere whose radius is about 0.4 of its atom's shortest bond.", "Moments that are too large can reverse the polarisation's sign, as they do in iron.", "In our tests r²SCAN made most magnetic metals' net moments too large, a few by over half. A weak moment can be several times too large, and even a large one may not be real."], "caution": "Some of these results are doubtful; see the notes after them.", "values": {"magnetic_order": "ferromagnetic", "kind_of_order_is_decided_in_this_method": false, "net_moment_μB_per_formula_unit": 4.37, "magnetisation_T": 0.88, "site_moments_μB": {"Pd": 0.15, "Mn": 4.07, "Al": -0.04}, "spin_polarisation_at_fermi_level_percent": -19, "list_of_orders": [{"order": "parallel spins", "energy_meV_per_magnetic_atom": 0}, {"order": "spins opposed in 2/3 of the Mn–Mn pairs at 4.35 Å and 1/3 at 6.15 Å", "energy_meV_per_magnetic_atom": 4.6}, {"order": "spins opposed in half of the Mn–Mn pairs at 4.35 Å and all at 6.15 Å", "energy_meV_per_magnetic_atom": 18.1}, {"order": "spins opposed in 1/3 of the Mn–Mn pairs at 4.35 Å and 1/3 at 6.15 Å", "energy_meV_per_magnetic_atom": 35}]}, "measured": ["Measured on Pd2MnAl (phase not stated): ordered moment 4.4 μB (for Mn, disordered, neutron diffraction).", "Measured on Pd2MnAl (cubic, Pm-3m): ordered moment 4.4 μB (for Mn, 4.2 K)."], "structure": {"cell": {"a": 6.151}, "sites": [["Pd", "8c", 0.25, 0.25, 0.25], ["Mn", "4a", 0, 0, 0], ["Al", "4b", 0.5, 0.5, 0.5]], "relaxed_in": "r²SCAN", "starting_structure": "a calculated one from the Materials Project"}, "ground_state": {"method": "r²SCAN", "program": "dft", "energy_above_hull_meV_per_atom": 17}, "notes_on_the_results": {"notes": ["By their coarse meshes of k-points, the list's energies can be several meV off.", "The polarisation is averaged over about 0.1 eV, and is negative since it favours the minority spin.", "The magnetic order is undecided, since the lowest states are too close to rank with confidence. One of them has opposed spins and no net moment, and the values are for another.", "This is the lowest state found from five collinear starts. The list's distances and energies, per Mn, are from rougher runs with fewer k-points, on the structure relaxed from parallel spins. With the two compared states relaxed and with the full k-points, the best other state lies 0.6 meV per Mn higher. The best other state turns over less often than the simplest orders do, as with two layers up and two down. Against parallel spins, one of the simplest lies at +14.6 meV per Mn with the full k-points, and any that had only a rougher run may lie lower. The list leaves out further states, from +44 up."]}}